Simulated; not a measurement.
{"formula": "SrLa4Al4TiO15", "space_group": "Cmmm", "property": "Seebeck coefficient against doping and temperature", "of": {"carriers": "electrons"}, "method": {"name": "Boltzmann equation at a constant relaxation time, on HSE06's bands with spin–orbit coupling, as our own script fitted them to its levels and r²SCAN's", "program": "The DFT code and BoltzTraP2 26.3.1", "known_error": "In our only tests with gaps over 1 eV in r²SCAN, on three oxides and TiCoSb, whose gaps reach 2.2 eV, it fell short of all 14 measured coefficients, typically by a third. Our checks add no k-points between the lines that a note describes, so a value can occasionally be off by several times what they show, above all where many bands cross near an edge, as in a supercell."}, "notes": ["Each mass is that of one parabolic band with as many electrons and the same conductivity or Seebeck coefficient.", "While one sign of carrier conducts, the coefficient depends on how the relaxation time changes with energy, and not on its length. The second set of values has scattering in proportion to the density of states, which in doped crystals missed measurements by more, nearly always falling short, and sometimes had the wrong sign.", "The highest power factor is sought among the dopings of 10¹⁷ to 10²¹ per cm³ that give the coefficient the carriers' own sign, and leave the Fermi level within 0.5 eV of the gap.", "Doping only moves the Fermi level in the static crystal's bands, which is crude at 10²¹ per cm³. Phonon drag and polarons are left out, and whether the crystal can be so doped or so heated isn't calculated.", "The remaining notes are on the crystal's structure and ground state.", "In a wide-gap oxide of Ti, V, Nb, Ta, Mo or W, the gap in r²SCAN is typically 0 to 15% below the measured edge of absorption, by our tests."], "caution": "Some of these results are doubtful; see the notes after them.", "values": {"net_doping_per_cm3": [1e+18, 1e+19, 1e+20, 1e+21], "seebeck_coefficient_microvolt_per_K": {"300 K": [-668, -470, -274, -94], "600 K": [-736, -538, -339, -144], "900 K": [-769, -570, -372, -173]}, "seebeck_coefficient_with_scattering_by_density_of_states_microvolt_per_K": {"300 K": [-643, -445, -249, -92], "600 K": [-728, -530, -333, -148], "900 K": [-768, -570, -372, -177]}, "seebeck_coefficient_by_axis_microvolt_per_K": {"a": {"300 K": [-631, -433, -237, -79], "600 K": [-702, -504, -306, -116], "900 K": [-753, -555, -358, -173]}, "b": {"300 K": [null, null, null, null], "600 K": [null, null, null, null], "900 K": [null, null, null, null]}, "c": {"300 K": [-670, -472, -276, -95], "600 K": [-738, -539, -341, -145], "900 K": [-769, -571, -372, -173]}}, "conductivity_over_relaxation_time_1e18_per_ohm_m_s": {"300 K": [0.011, 0.11, 1.1, 11], "600 K": [0.011, 0.11, 1.1, 11], "900 K": [0.011, 0.11, 1.1, 11]}, "conductivity_over_relaxation_time_by_axis_1e18_per_ohm_m_s": {"a": {"300 K": [0.0023, 0.022, 0.21, 1.5], "600 K": [0.0017, 0.017, 0.16, 1.4], "900 K": [0.0014, 0.014, 0.14, 1.3]}, "b": {"300 K": [null, null, null, null], "600 K": [null, null, null, null], "900 K": [null, null, null, null]}, "c": {"300 K": [0.031, 0.31, 3.1, 31], "600 K": [0.031, 0.31, 3.1, 31], "900 K": [0.031, 0.31, 3.1, 30]}}, "fermi_level_above_the_conduction_band_bottom_eV": {"300 K": [-0.14, -0.08, -0.02, 0.08], "600 K": [-0.33, -0.21, -0.09, 0.07], "900 K": [-0.53, -0.35, -0.17, 0.04]}, "conductivity_mass_in_electron_masses": {"300 K": [2.6, 2.6, 2.6, 2.6], "600 K": [2.6, 2.6, 2.6, 2.6], "900 K": [2.6, 2.6, 2.6, 2.7]}, "seebeck_mass_in_electron_masses": {"300 K": [3.9, 3.9, 3.8, 3.4], "600 K": [3.3, 3.3, 3.2, 2.9], "900 K": [2.8, 2.8, 2.8, 2.5]}, "highest_power_factor_over_relaxation_time_1e10_W_per_m_K2_s": {"300 K": 12, "600 K": 23, "900 K": 32}, "doping_at_that_power_factor_per_cm3": {"300 K": 5e+20, "600 K": 7e+20, "900 K": 1e+21}, "seebeck_coefficient_at_that_power_factor_microvolt_per_K": {"300 K": -151, "600 K": -170, "900 K": -176}, "gap_of_these_bands_eV": 4.23}, "structure": {"cell": {"a": 5.378, "b": 26.954, "c": 3.822}, "sites": [["Sr", "2a", 0, 0, 0], ["La", "4i", 0, 0.2, 0], ["La", "4i", 0, 0.3973, 0], ["Al", "4j", 0, 0.1013, 0.5], ["Al", "4j", 0, 0.2992, 0.5], ["Ti", "2c", 0.5, 0, 0.5], ["O", "2b", 0.5, 0, 0], ["O", "4f", 0.25, 0.25, 0.5], ["O", "4i", 0, 0.1031, 0], ["O", "4i", 0, 0.2998, 0], ["O", "8q", 0.2485, 0.4478, 0.5], ["O", "8q", 0.2487, 0.3491, 0.5]], "relaxed_in": "r²SCAN", "starting_structure": "a calculated one from the Alexandria database"}, "ground_state": {"method": "r²SCAN", "program": "dft", "energy_above_hull_meV_per_atom": 9, "magnetic_order": "none"}, "notes_on_the_results": {"notes": ["The bands are r²SCAN's, corrected by a fit to HSE06's own levels at 38 k-points. Near the edges the fit misses a point that is left out of it by about 2 meV, on average.", "The bands have a gap of 4.23 eV, against a gap of 3.08 eV in r²SCAN with spin–orbit coupling. HSE06 places f bands only roughly, so these results would be unreliable if the narrow f bands of La lay near a band edge, which this calculation doesn't tell.", "The sums count the calculated bands' states within 1.2 eV of the band edges, with BoltzTraP2's limit on the Fermi function's argument (fd._FD_XMAX) set to 60. For the second set, our script finds the mean squared velocity at each energy in bins of 0.005 meV, on up to eight randomly shifted k-meshes.", "BoltzTraP2 interpolated the bands from 602 k-points that symmetry leaves distinct, and misses further points near the edges by about 1 meV. The crystal's lattice planes lie up to 13.5 Å apart, so each k-point near a band edge was put on a line of 16 across the zone, at right angles to those planes. As a check, the sums were repeated with lines of half as many, and with a Fourier series that is smoother from one line to the next, each time with other random shifts. That changes the given tables of Seebeck coefficients and conductivities by 2% or less, with a coefficient's size taken as at least 86 μV/K and at most 500. The values along an axis are null wherever it conducts under 2% as well as the best, since the fit's errors of a few meV can exceed the bands' own dispersion along it.", "The values without an axis are for grains of all orientations side by side. It can conduct under 5% as well along a and along b as it does at best, so the coefficient there is of little use."]}, "run_times": {"this_property": ["r²SCAN+SOC single point with band energies, 5 runs (25 atoms, 30 k-points): from 25 s (bands at 4 k-points) to 82 s (bands at 74 k-points) on 16 vCPUs (Intel Xeon), summing to 4.2 min.", "Gaussian-process model of a hybrid's correction to the bands, 3 runs: 2 s each on 4 vCPUs (AMD EPYC), summing to 6 s.", "HSE06+SOC single point with band energies, 3 runs (25 atoms, 18 k-points, light settings): from 74 s (bands at 9 k-points) to 3.1 min (bands at 12 k-points) on 32 vCPUs (Intel Xeon), summing to 7.1 min.", "r²SCAN+SOC single point with band energies, 6 runs (25 atoms, 30 k-points): from 47 s (bands at 77 k-points) to 83 s (bands at 76 k-points) on 16 vCPUs (Intel Xeon), summing to 6.2 min.", "BoltzTraP2, band interpolation and Boltzmann transport, 3 runs (25 atoms, 20 bands): from 23 s (335 irreducible k-points) to 33 s (602 irreducible k-points) on 4 vCPUs (AMD EPYC), summing to 88 s.", "Together these used 6.7 vCPU-hours."]}}